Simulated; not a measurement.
{"formula": "ScPtP", "space_group": "Pnma", "property": "optical response and colour of a metal", "method": {"name": "r²SCAN", "program": "dft", "known_error": "In our tests on 21 metals, its reflectance near 633 nm missed the measured one by 4 percentage points in the median, but by 19 to 28 in copper, TiN and AuAl₂, and in an earlier test by 38 in VN."}, "notes": ["The spectrum is that of independent particles, without local fields or spin–orbit coupling. The free electrons' damping isn't calculated, but taken as 0.1 eV. The transitions between bands are smeared by 0.1 eV, and their lifetimes, which would smooth peaks and dips, are left out.", "A reflectance is a flat surface's at normal incidence, and the colour is that of its mirror reflection in daylight. They and ε are means over polarisations. The film is free-standing and has that mean ε, and the sunlight is AM1.5G. The sphere is far smaller than the wavelength, and a value for a range is a mean over photon energy."], "caution": "Some of these results are doubtful; see the notes after them.", "structure": {"cell": {"a": 6.675, "b": 3.829, "c": 7.412}, "sites": [["Sc", "4c", 0.032, 0.25, 0.1817], ["Pt", "4c", 0.1557, 0.25, 0.5596], ["P", "4c", 0.2424, 0.25, 0.8742]], "relaxed_in": "r²SCAN", "starting_structure": "a calculated one from the Materials Project"}, "values": {"unscreened_plasma_energy_of_free_electrons_eV": null, "polarisation_of_plasmon_and_onset": "none, as they are those of the mean ε", "lowest_plasmon_eV": null, "interband_onset_eV": null, "reflectance_percent": {"450 nm": 48, "550 nm": 49, "633 nm": 50, "650 nm": 49}, "permittivity_at_633_nm": {"ε1": 17, "ε2": 21}, "interband_ε2": {"0.5 eV": 21, "0.75 eV": 17, "1 eV": 14, "1.25 eV": 14, "1.5 eV": 17, "2 eV": 21, "3 eV": 16, "5 eV": 8.3}, "colour_CIELAB": {"L*": 76, "a*": -1, "b*": 1, "C*": 2}, "sunlight_absorbed_by_an_opaque_piece_percent": 52, "daylight_through_a_10_nm_film_percent": 20, "width_of_hyperbolic_range_eV": 0.0, "absorption_of_a_small_sphere_in_water_um2_per_um3": {"400 to 700 nm": 10, "700 to 1350 nm": 2.9}, "mean_interband_ε2_from_800_to_2500_nm": 16}, "ground_state": {"method": "r²SCAN", "program": "dft", "energy_above_hull_meV_per_atom": 0, "magnetic_order": "none"}, "notes_on_the_results": {"notes": ["In this method it is a semimetal, whose few free carriers depend on how the Fermi level is smeared. Their plasma energy comes out about 1.1 eV (1.1 along a, 1.3 along b and 1.1 along c), which is too rough to count as a value, and the plasmon gets none either.", "Up to 8 eV, the mean ε₂ of the transitions between bands has local peaks of 21 at 0.5 eV, 24 at 2.4 eV and 8.7 at 7.5 eV. It is already over 1 at 0.3 eV, the lowest energy that is looked at, so no onset is given.", "The absorption of a small sphere of it in water has no strong, clear peak between 0.5 and 5 eV, but rises to 56 μm² per μm³ by 5 eV. The sphere's plasmon needs ε₁ near −3.5 and a small ε₂.", "From 3.44 eV to 4.32 eV, ε₁ is negative for one polarisation and positive for another, and that is the widest of several such stretches. But to count as hyperbolic it has to be larger in size than ε₂ in both, and no such range is 0.05 eV wide. Within that stretch it comes nearest at 4.14 eV, where ε is 2.2 + 14i along a, 0.49 + 11i along b and −1.8 + 12i along c.", "The remaining notes are on the crystal's structure and ground state.", "Learned potentials relaxed some other structures of this formula and put them higher, and DFT didn't calculate them, so one may still be lower."]}, "run_times": {"this_property": ["r²SCAN single point with independent-particle optics (12 atoms, 320 k-points, 98 empty bands): 30 min on 4 vCPUs (AMD EPYC)."]}}